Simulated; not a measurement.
{"formula": "MgRuZn2", "space_group": "P4/mmm", "property": "Mössbauer parameters", "of": {"nucleus": "99Ru"}, "method": {"name": "r²SCAN", "program": "dft", "known_error": "In our tests its isomer shifts missed 11 measured ones by 0.06 mm/s on average, of a range of 1.9."}, "notes": ["The parameters are for atoms at rest. Velocities are for the γ ray of 89.4 keV. The coupling is eQVzz, for the excited level's tabulated quadrupole moment Q of +231 mb (Stone, IAEA, INDC(NDS)-0833, 2021).", "The hyperfine field rests on the calculated magnetic order, leaves out its orbital and dipolar parts, which can be as large, and isn't given as a value. In our tests on two oxides, with parallel spins, it was 0.9 and 2.9 times the measured one.", "The isomer shift is against Ru metal, from the density at the nucleus by a straight line that is fitted to the measured shifts of 11 sites. Four of those are complex ions, which we calculated in salts of our own choice. We haven't compared this nucleus's calculated couplings with measured ones.", "The gradients are those of the magnetic state, whose order, uneven filling of the orbitals or slight distortion can give a site a gradient or an asymmetry that the structure's symmetry forbids.", "The remaining notes are on the crystal's structure and ground state.", "r²SCAN can give a metal moments that are too large, or that the real one lacks, and can choose the wrong order."], "caution": "The crystal's structure or ground state is in some doubt; see the notes after the results.", "values": {"sites": {"Ru": {"isomer_shift_mm_per_s": -0.63, "quadrupole_coupling_mm_per_s": 0.27, "Vzz_1e21_V_per_m2": 3.52, "asymmetry": 0, "Vzz_axis": "along c", "contact_hyperfine_field_T": null}}}, "structure": {"cell": {"a": 3.952, "c": 3.669}, "sites": [["Mg", "1a", 0, 0, 0], ["Ru", "1c", 0.5, 0.5, 0], ["Zn", "2e", 0, 0.5, 0.5]], "relaxed_in": "r²SCAN", "starting_structure": "a calculated one from the Alexandria database"}, "ground_state": {"method": "r²SCAN", "program": "dft", "energy_above_hull_meV_per_atom": 82, "magnetic_order": "ferromagnetic", "kind_of_order_is_decided_in_this_method": false}, "notes_on_the_results": {"notes": ["At Ru the calculation gives a contact hyperfine field of zero.", "By Löwdin's projections, Ru's d orbitals hold 8.11 electrons, and dxy + dx²−y² − (dxz + dyz)/2 − dz² is +0.22, with z along the axis of Vzz. These counts move charge from anions to cations, so they compare only between sites with like neighbours, and to about 0.03 electron. A positive imbalance makes Vzz more positive, but uneven p orbitals, which aren't counted, often outweigh it.", "The remaining notes are on the crystal's structure and ground state.", "The magnetic order is undecided, since the lowest states are too close to rank with confidence.", "The ground state leaves out spin–orbit coupling, which is strong on Ru, and can change or remove the moments, and with them the order and any gap."]}, "run_times": {"this_property": ["r²SCAN single point with electric field gradients, 2 runs (4 atoms, spin-polarised): 30 s (6,750 k-points) and 66 s (16,800 k-points) on 16 vCPUs (AMD EPYC).", "r²SCAN single point (4 atoms, 3,600 k-points, spin-polarised): 63 s on 4 vCPUs (AMD EPYC).", "Together these used 30 vCPU-minutes."]}}